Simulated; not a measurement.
{"formula": "Rb2MgVBr6", "space_group": "R-3m", "property": "orbital make-up of the electronic states", "method": {"name": "r²SCAN+U+rVV10 (U = 1 eV on V), with Löwdin's projections of the states", "program": "our DFT code", "known_error": "In our tests on eleven compounds of Cr to Ni, VASP's U, which acts on other orbitals than our DFT code's, gave the d states 1 to 9 points more of the valence edge, in one made the lowest empty state another band's, and moved the d states' centre up by up to 0.4 eV and the anion's p down by up to 0.6 in the five where those were compared, while another choice of orbitals often changes a share by 10 to 60% of itself."}, "notes": ["Our DFT code projects the states on free atoms' orbitals, made orthogonal by Löwdin's method, and our own script averages over energy, so counts and shares are approximate.", "A shell's centre is the mean energy of the middle 80% of its filled states, over all its element's atoms, and its marks are the means around their 10% and 90% points. Its count includes its share of the bonds, so a formally empty shell has one too.", "Energies are from the valence-band top, and states are counted down to −17 eV. A shell may have gaps between its marks, so its centre is a mean and needn't be a level. Weight in a distant band can pull a mark far out, and the centre too.", "The U lowers the filled states of the shell that it acts on and raises the empty ones, so these figures depend on its size.", "The shares of the highest filled and the lowest empty state are means over any states that are degenerate with them. Those within 0.3 eV can differ, since a flatter band nearby can outweigh that state.", "The rest of the states lies in shells that aren't named, such as most elements' outer s, or in no orbital, as between the atoms. Most metals' empty p shells aren't projected on, so their neighbours' counts and shares take in part of that weight.", "These states are calculated without spin–orbit coupling, which would split Br 4p and Rb 4p.", "The remaining notes are on the crystal's structure and ground state.", "In our tests on five chlorides and bromides, the gap in r²SCAN with a U was up to 1.5 eV too narrow.", "r²SCAN+U+rVV10 can choose the wrong magnetic order, or give one to a crystal that really has none."], "values": {"filled_shells": {"Rb 4p": {"electrons_per_atom": 6.0, "centre_eV": -10.62, "lower_mark_eV": -10.7, "upper_mark_eV": -10.6}, "V 3d": {"electrons_per_atom": 3.7, "centre_eV": -0.89, "lower_mark_eV": -3.6, "upper_mark_eV": -0.1}, "Br 4p": {"electrons_per_atom": 5.7, "centre_eV": -2.75, "lower_mark_eV": -4.2, "upper_mark_eV": -1.6}}, "shares_within_0.3_eV_of_the_valence_band_top_percent": {"V 3d": 82, "Br 4p": 16, "the rest": 1}, "shares_within_0.3_eV_of_the_conduction_band_bottom_percent": {"V 3d": 72, "Br 4p": 9, "the rest": 19}, "shares_of_the_highest_filled_state_percent": {"V 3d": 79, "Br 4p": 20, "the rest": 1}, "shares_of_the_lowest_empty_state_percent": {"V 3d": 72, "Br 4p": 6, "the rest": 21}}, "structure": {"cell": {"a": 7.44, "c": 37.439}, "sites": [["Rb", "6c", 0, 0, 0.1226], ["Rb", "6c", 0, 0, 0.2926], ["Mg", "3a", 0, 0, 0], ["Mg", "3b", 0, 0, 0.5], ["V", "6c", 0, 0, 0.415], ["Br", "18h", 0.1642, 0.8358, 0.4572], ["Br", "18h", 0.1669, 0.8331, 0.6257]], "relaxed_in": "r²SCAN+U+rVV10 (U = 1 eV on V)", "starting_structure": "a calculated one from the Alexandria database"}, "ground_state": {"method": "r²SCAN+U+rVV10", "program": "our DFT code", "energy_above_hull_meV_per_atom": 23, "magnetic_order": "antiferromagnetic"}, "notes_on_the_results": {"notes": ["The highest energy at which Rb 4p holds most of the states is −10.56 eV, and the next band begins 4.95 eV above that."]}, "run_times": {"this_property": ["Our DFT code, r²SCAN+U+rVV10 single point with density of states (40 atoms, 48 k-points, 320-point k-mesh for the density of states, spin-polarised): 6.5 min on 16 vCPUs (Intel Xeon)."]}}